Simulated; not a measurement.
{"formula": "CoNi4", "space_group": "R-3m", "property": "magnetic ground state among collinear orders", "method": {"name": "r²SCAN", "program": "dft", "known_error": "On metals of V to Ni other than oxides and halides in our tests, it told rightly whether a magnet has a net moment or is an antiferromagnet in 82 of 96, made strong magnets' net moments 14% too large on average, and gave moments to 13 of 22 that have no magnetic order. Its competing phases and elements may have used one too. Put on one zero, their energies agreed within 0.13 meV per atom in nine of ten, but about one magnetic run in fifty ended in another state."}, "notes": ["The moments are spins alone, and a site's is that within a sphere whose radius is about 0.4 of its atom's shortest bond.", "A label such as Ni1 counts that element's sites, in the structure's order.", "Moments that are too large can reverse the polarisation's sign, as they do in iron.", "r²SCAN puts the magnetic metals Cr, Fe and Co too low in energy beside many of their compounds, so one that has been made can seem unstable, most of all where that element is among its competing phases.", "In our tests r²SCAN made most magnetic metals' net moments too large, a few by over half. A weak moment can be several times too large, and even a large one may not be real."], "caution": "Some of these results are doubtful; see the notes after them.", "values": {"magnetic_order": "ferromagnetic", "kind_of_order_is_decided_in_this_method": true, "net_moment_μB_per_formula_unit": 4.81, "magnetisation_T": 1.06, "site_moments_μB": {"Co": 1.99, "Ni1": 0.8, "Ni2": 0.8}, "spin_polarisation_at_fermi_level_percent": -76, "list_of_orders": [{"order": "parallel spins", "energy_meV_per_magnetic_atom": 0}, {"order": "spins opposed in none of the Co–Co pairs at 2.45 Å, 1/3 of the Ni1–Ni1 pairs at 2.46 Å and none of the Ni1–Ni2 pairs at 2.47 Å", "energy_meV_per_magnetic_atom": 22}, {"order": "parallel spins on Co and Ni2 with Ni1 opposed", "energy_meV_per_magnetic_atom": 41}]}, "measured": ["Measured on Ni0.8Co0.2 (alloy, fcc, Fm-3m): saturation magnetisation 0.91 T."], "structure": {"cell": {"a": 2.456, "c": 30.306}, "sites": [["Co", "3a", 0, 0, 0], ["Ni", "6c", 0, 0, 0.1998], ["Ni", "6c", 0, 0, 0.4]], "relaxed_in": "r²SCAN", "starting_structure": "a calculated one from the Alexandria database"}, "ground_state": {"method": "r²SCAN", "program": "dft", "energy_above_hull_meV_per_atom": 14}, "notes_on_the_results": {"notes": ["By their coarse meshes of k-points, the list's energies can be several meV off.", "The polarisation is averaged over about 0.1 eV, and is negative since it favours the minority spin.", "This is the lowest state found from 16 collinear starts. The list's distances and energies, per Co or Ni atom, are from rougher runs with fewer k-points, on the structure relaxed from parallel spins. With the two compared states relaxed and with the full k-points, the best other state lies 22 meV per Co or Ni atom higher. The list leaves out further states, from +90 up."]}}